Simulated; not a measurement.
{"formula": "Na4CeNp3S8", "space_group": "R-3m", "property": "Mössbauer parameters", "of": {"nucleus": "237Np"}, "method": {"name": "r²SCAN", "program": "dft", "known_error": "In our tests its isomer shifts missed 6 measured ones by 6 mm/s on average, of a range of 92."}, "notes": ["The parameters are for atoms at rest. They are calculated with harder PAW data than usual. Velocities are for the γ ray of 59.54 keV. The coupling is eQVzz, for the ground level's tabulated quadrupole moment Q of +3886 mb (Stone, IAEA, INDC(NDS)-0833, 2021).", "The isomer shift is against NpAl₂, from the density at the nucleus by a straight line that is fitted to the measured shifts of 6 sites. So few sites, of which only one is in a metal, make the known error itself unsure. The one of Np(VI) was missed by 16 mm/s when it was left out of the fit. We haven't compared this nucleus's calculated couplings with measured ones.", "Spin–orbit coupling is left out, which can move the gradients at and beside Ce and Np. In our tests it moved some heavy elements' by next to nothing, and Bi's in Bi₂Se₃ by over half.", "The gradients are those of the magnetic state, whose order, uneven filling of the orbitals or slight distortion can give a site a gradient or an asymmetry that the structure's symmetry forbids.", "The remaining notes are on the crystal's structure and ground state.", "r²SCAN leaves the 4f electron of trivalent Ce at the Fermi level, which can make an insulator a metal. A partly filled 4f shell has several states in r²SCAN, and a calculation can end in one that is up to 0.1 eV per atom above the lowest.", "A partly filled 5f shell has several states in r²SCAN, and a calculation can end in one that is up to 0.1 eV per atom above the lowest, with another gap and another ranking of the magnetic orders.", "The ground state's moments on neptunium are the spins alone, without the orbital moments that spin–orbit coupling brings. The real moments on neptunium, and their order, may be quite different, or they may vanish.", "r²SCAN puts the filled 5f levels of neptunium too high and the empty ones too low, so the real gap may be much wider than r²SCAN's.", "With spin–orbit coupling a gap in r²SCAN is usually too narrow, so it needn't be nearer the real one than the gap without.", "r²SCAN can choose the wrong magnetic order, or give one to a crystal that really has none."], "structure": {"cell": {"a": 8.243, "c": 19.806}, "sites": [["Na", "3a", 0, 0, 0], ["Na", "9e", 0.5, 0, 0], ["Ce", "3b", 0, 0, 0.5], ["Np", "9d", 0.5, 0, 0.5], ["S", "6c", 0, 0, 0.2437], ["S", "18h", 0.1651, 0.8349, 0.0888]], "relaxed_in": "r²SCAN", "starting_structure": "a calculated one from the Alexandria database"}, "values": {"sites": {"Np": {"isomer_shift_mm_per_s": 22, "quadrupole_coupling_mm_per_s": null}}}, "ground_state": {"method": "r²SCAN", "program": "dft", "energy_above_hull_meV_per_atom": 0, "magnetic_order": "ferromagnetic"}, "notes_on_the_results": {"notes": ["At Np the calculation gives a quadrupole coupling eQVzz of +26.66 mm/s, from Vzz = +13.6 along c and η = 0.09, with Vzz in 10²¹ V/m².", "No quadrupole coupling is given as a value, since the f shell may be partly filled, and this calculation can't be relied on for which of its orbitals are filled.", "No hyperfine field is given, since at Np it usually comes mostly from the 5f electrons' orbital moment, which needs spin–orbit coupling."]}, "run_times": {"this_property": ["r²SCAN single point with electric field gradients (16 atoms, 8×8×8 k-mesh, spin-polarised, 800 eV cutoff): 13 min on 32 vCPUs (Intel Xeon)."]}}